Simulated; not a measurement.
{"step": "CH2CHC* → CHCHC* + H*", "face": "γ-TiAl(110)", "about": "Part of a network of reactions for the thermal atomic layer deposition of TiAl on itself. The slab was cut from the crystal at rev-vdW-DF2's lattice (a = 2.808, c = 4.064 Å), and is 8.4 Å thick, with its lowest 57% of atoms held and Al outermost. Its indices are those of the usual four-atom cell, whose a is √2 times that one. In rev-vdW-DF2 it had the lowest surface energy, by only 1 to 3%, of 8 endings of 5 low-index faces that aren't polar, each in its smallest cell, at chemical potentials midway between those of the film's equilibria with its two neighbouring solids. In rev-vdW-DF2's tests of this slab with Cl, CO and an adatom, a finer k-mesh than the energies' moved an energy of adsorption by up to 0.02 eV (1.3%), a wider cell (where the site was the same) by 0.02 eV (1.4%), and more held layers by 0.09 eV (6.0%), where the percentages are of those energies' mean size. The film is taken to be this form of the crystal, though it may grow in another, or be amorphous. The clean slab has no moment in rev-vdW-DF2, but r²SCAN+rVV10 has a magnetic state that is 5 meV an atom lower, which isn't used.", "method": "Plane-wave PAW DFT in our DFT code. rev-vdW-DF2 made the structures and vibrations, from starts that learned potentials proposed, and r²SCAN+rVV10, optB88-vdW and RPBE are single points on those structures. optB88-vdW is close kin to rev-vdW-DF2, so their agreement shows little, and RPBE has no dispersion, so it binds large fragments too weakly. A star marks what is adsorbed. Each fragment is alone in its cell on a clean face, where a film that grows is crowded and rough. Energies are electronic, with no zero-point energy unless they say so. The slab is Al48Ti36, with its lowest 48 atoms held, in a cell of 1.37 nm² by 25 Å, with a dipole correction. Its k-mesh is 2×2 shifted for structures and 3×3 for energies, which are extrapolated from a Gaussian smearing of 0.2 eV. Each energy had a search for lower electronic states. rev-vdW-DF2's also tested for a magnet, and the other methods have spin only where it found one. Wavenumbers are with the slab held still, so by the reduced mass the stretch of a bond to one of its atoms is too low, by up to about half where that atom is much the lighter. Reactants and products are each at their lowest found, and apart, from runs that aren't among those timed here. Atoms count as bonded within 1.22 times the sum of their covalent radii plus 0.1 Å, and hollows of different stacking aren't told apart.", "search": "The learned potential PET-MAD began 18 scans and 40 guesses with the bonds half made, and refined the lowest, which it also tried at 24 other places. Another learned potential climbed from 32 copies of the lowest tops. DFT tried 3 of the lowest paths, and a lower one may exist. Moves between sites and conformers are taken to be faster than the step. One calculator jumped between all these structures, which is the likely cause of any warning on its trajectory's energy.", "known_errors": ["Against 15 barriers of small molecules on Ru, Rh, Ir and NiAl, derived from measurements (three are those of functionals that match molecular beams, one of them RPBE), the mean absolute error was 0.41 eV (46% of the mean size) in rev-vdW-DF2, 0.50 (55%) in r²SCAN+rVV10, 0.35 (39%) in optB88-vdW and 0.16 (18%) in RPBE. On average rev-vdW-DF2 put the 7 from the gas 0.56 eV (77%) too low, the 5 splittings on the surface 0.29 eV (31%) too low and the 3 recombinations 0.28 eV (22%) too high. In rev-vdW-DF2, 29 differences between them of over 0.2 eV (0.87 on average) were 58% off, and 86% had the right sign. So rev-vdW-DF2 missed our pass mark (0.2 eV and 25%, with differences under 50% off and 85% right in sign). RPBE met it. Trends between faces are barely tested. No measured case had a halogen, a precursor or a large ligand, or was on Mo or a silicide.", "A random 162 steps were searched again on PET-MAD alone, about three times as hard and from another seed. In rev-vdW-DF2 its top was over 0.1 eV lower (about 14% of a typical barrier) in 24, and that much higher in 11. Only 10 of the lower ones were converged saddles that lead to the products, and those were at most 0.5 eV lower.", "As a test of the program alone, VASP made r²SCAN+rVV10 single points on the same structures for 1099 steps of smaller fragments without spin. Its barriers differed from our DFT code's by a mean 0.004 eV (0.6% of their mean size), and by at most 0.03."], "outcome": "The top is a saddle that was converged on DFT's forces, with a negative curvature along its mode. DFT relaxations from its two sides gave the structures before and after it. Those could stop at 0.05 eV/Å, so either may be a shelf and no true minimum.", "top_above_the_reactants_eV": {"rev-vdW-DF2": 0.72, "r²SCAN+rVV10": 0.77, "optB88-vdW": 0.76, "RPBE": 1.01, "range": "0.29 eV, 36% of their mean size (0.05 eV without RPBE)"}, "reaction_energy_eV": {"rev-vdW-DF2": -0.43, "r²SCAN+rVV10": -0.47, "optB88-vdW": -0.36, "RPBE": -0.03, "range": "0.44 eV, 136% of their mean size (0.11 eV without RPBE)", "signs": "too near zero to tell"}, "rates": {"about": "By transition-state theory, at kT/h over the highest in free energy of the top and the two sides, with no tunnelling, diffusion or count of equivalent paths. Where two fragments meet, a constant is per site, and is to be multiplied by both coverages. The adsorbate's atoms vibrate harmonically on a rigid slab, with imaginary modes and those under 50 cm⁻¹ raised to that, which understates the entropy of what is loosely bound.", "°C": [200, 300, 400], "forward": {"rev-vdW-DF2_zero_point_change_to_the_top_eV": -0.17, "rev-vdW-DF2_prefactor_over_the_top_at_300_°C_per_s": "2.6e+12", "log10_rate_constant_per_s": {"rev-vdW-DF2": [6.6, 7.6, 8.4], "r²SCAN+rVV10": [6.0, 7.2, 8.0], "optB88-vdW": [6.1, 7.2, 8.0], "RPBE": [3.4, 5.0, 6.1], "range": [3.2, 2.6, 2.3], "range_without_RPBE": [0.6, 0.4, 0.4]}}, "backward": {"rev-vdW-DF2_zero_point_change_to_the_top_eV": -0.03, "rev-vdW-DF2_prefactor_over_the_top_at_300_°C_per_s": "1.1e+13", "log10_rate_constant_per_s": {"rev-vdW-DF2": [1.1, 3.2, 4.7], "r²SCAN+rVV10": [0.1, 2.4, 4.0], "optB88-vdW": [1.4, 3.5, 4.9], "RPBE": [2.1, 4.1, 5.5], "range": [2.0, 1.7, 1.5], "range_without_RPBE": [1.3, 1.1, 0.9]}}}, "in_rev-vdW-DF2": {"apart": {"CH2CHC*": "C to 2 Al and 2 Ti; C to 1 Al (×2)", "CHCHC*": "C to 2 Al and 2 Ti (×2); C to 1 Al and 1 Ti", "H*": "H to 1 Al and 2 Ti"}, "along_the_path": {"before": {"eV_against_the_top_on_the_structures_mesh": -0.46, "parting_C4–H5_Å": 1.11, "bonded": "C to 2 Al and 2 Ti; C to 1 Al (×2)"}, "top": {"eV_against_the_top_on_the_structures_mesh": 0.0, "parting_C4–H5_Å": 1.44, "bonded": "C to 2 Al and 2 Ti; C to 1 Al; C to 1 Al and 1 Ti; H to 1 Al and 1 Ti"}, "after": {"eV_against_the_top_on_the_structures_mesh": -1.04, "parting_C4–H5_Å": 2.76, "bonded": "C to 2 Al and 2 Ti; C to 1 Ti; C to 2 Al and 1 Ti; H to 1 Al and 2 Ti"}}, "at_the_top": {"bonds_to_the_slab_Å": {"C1–Ti(s)": [2.0, 2.24], "C1–Al(s)": [2.1, 2.15], "C2–Al(s)": [2.34], "C4–Al(s)": [2.0], "C4–Ti(s)": [2.63], "H5–Al(s)": [1.96], "H5–Ti(s)": [2.03]}, "own_bonds_Å": {"C1–C2": 1.44, "C2–H3": 1.1, "C2–C4": 1.45, "C4–H6": 1.1}, "bader_charge_e": -3.06, "bader_charges_e": {"C1": -1.63, "C2": -0.24, "H3": 0.02, "C4": -0.79, "H5": -0.46, "H6": 0.04}, "work_function_eV": {"clean": 4.29, "with_it": 4.08}, "d_band_centre_of_the_bonded_atoms_when_clean_eV": 1.13, "largest_move_of_a_slab_atom_Å": 0.3, "wavenumbers_cm-1": "747i 164 259 261 360 473 487 593 714 780 943 997 1099 1164 1217 1291 2924 2947", "structure_Å": "C1 0.00 0.00 0.30; C2 -0.33 0.86 1.40; H3 0.01 0.59 2.42; C4 -0.66 2.24 1.12; H5 0.37 2.79 0.29; H6 -0.46 2.93 1.96; Ti(s) 0.07 -1.29 -1.24; Ti(s) 0.07 1.56 -1.31; Al(s) 2.14 0.03 0.06; Al(s) -2.09 -0.02 0.14; Al(s) -2.25 2.87 0.09; Al(s) 2.31 2.90 -0.02"}}, "run_times": ["a search for a fragment's poses with the learned potential PET-MAD (90 atoms): 833 s on 16 vCPUs (Intel Xeon).", "a search for a step's saddles with the learned potential PET-MAD (90 atoms): 2,191 s on 16 vCPUs (Intel Xeon).", "rev-vdW-DF2 search for a saddle and its ends in our DFT code, with the learned potential PET-MAD choosing the steps (90 atoms): 837 s on 16 vCPUs (AMD EPYC).", "rev-vdW-DF2 relaxation of a slab in our DFT code (84 atoms): 24 s on 16 vCPUs (AMD EPYC).", "rev-vdW-DF2 single point on a slab in our DFT code, with a search for lower electronic states, 3 runs (84 to 90 atoms): 22 to 274 s each on 16 vCPUs (AMD EPYC).", "r²SCAN+rVV10 single point on a slab in our DFT code, with a search for lower electronic states, 2 runs (84 to 90 atoms): 85 to 223 s each on 16 vCPUs (AMD EPYC, Intel Xeon).", "optB88-vdW single point on a slab in our DFT code, with a search for lower electronic states, 2 runs (84 to 90 atoms): 35 to 50 s each on 16 vCPUs (AMD EPYC).", "RPBE single point on a slab in our DFT code, with a search for lower electronic states, 2 runs (84 to 90 atoms): 26 to 44 s each on 16 vCPUs (AMD EPYC, Intel Xeon).", "searches for saddles and their ends with a learned potential, and not DFT (90 atoms): 22 s on one shared H100.", "rev-vdW-DF2 force constants of an adsorbate by finite differences in our DFT code (90 atoms): 1,187 s on 16 vCPUs (Intel Xeon)."]}